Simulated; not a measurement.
{"series": "Al(N(CH3)2)(acac)* → Al(N(CH3)2)* + acac* (acac is acetylacetonate, C5H7O2), on the clean faces of conductors", "what_changes": "the face", "about": "These values are gathered from the members' own records, and the series may have further members that aren't given here. A pair of members is compared in the methods that have both. The methods disagree on it if two put it in opposite orders, each by more than any stated margin, and it's otherwise too close to tell if one is within that margin. Signs are counted likewise. A percentage is null where the mean size is within the margin. Agreement between methods doesn't show that they're right.", "quantities": [{"quantity": "the reaction's energy, in eV", "methods_and_checks": ["Plane-wave PAW DFT. rev-vdW-DF2 made the structures and vibrations, from starts that learned potentials proposed, and r²SCAN+rVV10, optB88-vdW and RPBE are single points on those structures. optB88-vdW is close kin to rev-vdW-DF2, so their agreement shows little, and RPBE has no dispersion, so it binds large fragments too weakly. A star marks what is adsorbed. Each fragment is alone in its cell on a clean face, where a film that grows is crowded and rough. Energies are electronic, with no zero-point energy unless they say so. Against 9 binding energies of H, O and small molecules on Ru, Rh and Ir, derived from measurements, the mean absolute error was 0.33 eV (29% of the mean size) in rev-vdW-DF2, 0.49 (43%) in r²SCAN+rVV10, 0.33 (29%) in optB88-vdW and 0.29 (25%) in RPBE. In rev-vdW-DF2, all of them were too strong. RPBE's error is mostly that of NH₃ and two alkanes, which it binds too weakly or not at all. In rev-vdW-DF2, 7 differences between them of over 0.2 eV (0.61 on average) were 25% off, and 100% had the right sign. So rev-vdW-DF2 missed our pass mark (0.2 eV and 25%, with differences under 50% off and 85% right in sign). Trends between faces are barely tested. No measured case had a halogen, a precursor or a large ligand, or was on Mo or a compound. In all 26 whole reactions that were checked against tabulated enthalpies (of metal halides, carbonyls and RuO₄), all four methods put the way from the gaseous precursor to the film too far uphill, by a mean 1.6 to 1.9 eV a molecule (47% to 57% of the mean size). Their spread doesn't show this error, and how it's shared among the steps is unknown."], "members": [{"member": "Al₃Sc(111)", "rev-vdW-DF2": 0.45, "r²SCAN+rVV10": 0.42, "optB88-vdW": 0.48, "RPBE": 0.18}, {"member": "CoAl(110)", "rev-vdW-DF2": 0.62, "r²SCAN+rVV10": 0.41, "optB88-vdW": 0.89, "RPBE": 1.1}, {"member": "IrAl(110)", "rev-vdW-DF2": 1.07, "r²SCAN+rVV10": 1.02, "optB88-vdW": 1.32, "RPBE": 1.33}, {"member": "NiAl(100)", "rev-vdW-DF2": -0.02, "r²SCAN+rVV10": 0.15, "optB88-vdW": 0.08, "RPBE": 0.15}, {"member": "NiAl(110)", "rev-vdW-DF2": 1.53, "r²SCAN+rVV10": 1.59, "optB88-vdW": 1.54, "RPBE": 1.2}, {"member": "Ni₂Al₃(10-11)", "rev-vdW-DF2": 0.27, "r²SCAN+rVV10": 0.32, "optB88-vdW": 0.22, "RPBE": 0.26}, {"member": "RhAl(110)", "rev-vdW-DF2": 1.17, "r²SCAN+rVV10": 1.19, "optB88-vdW": 1.37, "RPBE": 1.44}, {"member": "RuAl(100)", "rev-vdW-DF2": 1.49, "r²SCAN+rVV10": 2.0, "optB88-vdW": 1.49, "RPBE": 1.19}, {"member": "RuAl(110)", "rev-vdW-DF2": 0.65, "r²SCAN+rVV10": 0.67, "optB88-vdW": 0.83, "RPBE": 0.95}, {"member": "η₂-CuAl(001)", "rev-vdW-DF2": 0.8, "r²SCAN+rVV10": 0.95, "optB88-vdW": 0.79, "RPBE": 0.25}, {"member": "θ-CuAl₂(001)", "note": "acac* moves an atom of the slab by 0.8 Å, so it doesn't simply lie on the face as that was cut.", "rev-vdW-DF2": 0.33, "r²SCAN+rVV10": 0.36, "optB88-vdW": 0.36, "RPBE": 0.4}, {"member": "θ-CuAl₂(101)", "rev-vdW-DF2": 0.69, "r²SCAN+rVV10": 0.66, "optB88-vdW": 0.84, "RPBE": 0.34}], "agreement": {"margin": 0.05, "all methods but RPBE": {"on_each_member's_sign": {"agree": 11, "disagree": 0, "too_close_to_tell": 1}, "on_each_pair's_order": {"agree": 55, "disagree": 2, "too_close_to_tell": 9}}, "all methods": {"on_each_member's_sign": {"agree": 11, "disagree": 0, "too_close_to_tell": 1}, "on_each_pair's_order": {"agree": 45, "disagree": 13, "too_close_to_tell": 8}}, "r²SCAN+rVV10 against rev-vdW-DF2": {"on_each_member's_sign": {"agree": 11, "disagree": 0, "too_close_to_tell": 1}, "on_each_pair's_order": {"agree": 60, "disagree": 0, "too_close_to_tell": 6}, "mean_difference": 0.0575, "mean_absolute_difference_as_percent_of_the_mean_size": 14.6, "mean_absolute_difference_in_changes_between_members_as_percent_of_their_mean_size": 31.2}, "optB88-vdW against rev-vdW-DF2": {"on_each_member's_sign": {"agree": 11, "disagree": 0, "too_close_to_tell": 1}, "on_each_pair's_order": {"agree": 58, "disagree": 1, "too_close_to_tell": 7}, "mean_difference": 0.0967, "mean_absolute_difference_as_percent_of_the_mean_size": 14.1, "mean_absolute_difference_in_changes_between_members_as_percent_of_their_mean_size": 22.7}, "RPBE against rev-vdW-DF2": {"on_each_member's_sign": {"agree": 11, "disagree": 0, "too_close_to_tell": 1}, "on_each_pair's_order": {"agree": 49, "disagree": 12, "too_close_to_tell": 5}, "mean_difference": -0.0217, "mean_absolute_difference_as_percent_of_the_mean_size": 37.0, "mean_absolute_difference_in_changes_between_members_as_percent_of_their_mean_size": 68.1}}}, {"quantity": "the barrier, as the rise from the reactants to the highest of them, the top and the products, in eV", "methods_and_checks": ["Plane-wave PAW DFT. rev-vdW-DF2 made the structures and vibrations, from starts that learned potentials proposed, and r²SCAN+rVV10, optB88-vdW and RPBE are single points on those structures. optB88-vdW is close kin to rev-vdW-DF2, so their agreement shows little, and RPBE has no dispersion, so it binds large fragments too weakly. A star marks what is adsorbed. Each fragment is alone in its cell on a clean face, where a film that grows is crowded and rough. Energies are electronic, with no zero-point energy unless they say so. Against 15 barriers of small molecules on Ru, Rh, Ir and NiAl, derived from measurements (three are those of functionals that match molecular beams, one of them RPBE), the mean absolute error was 0.41 eV (46% of the mean size) in rev-vdW-DF2, 0.50 (55%) in r²SCAN+rVV10, 0.35 (39%) in optB88-vdW and 0.16 (18%) in RPBE. On average rev-vdW-DF2 put the 7 from the gas 0.56 eV (77%) too low, the 5 splittings on the surface 0.29 eV (31%) too low and the 3 recombinations 0.28 eV (22%) too high. In rev-vdW-DF2, 29 differences between them of over 0.2 eV (0.87 on average) were 58% off, and 86% had the right sign. So rev-vdW-DF2 missed our pass mark (0.2 eV and 25%, with differences under 50% off and 85% right in sign). RPBE met it. Trends between faces are barely tested. No measured case had a halogen, a precursor or a large ligand, or was on Mo or a silicide. In all 26 whole reactions that were checked against tabulated enthalpies (of metal halides, carbonyls and RuO₄), all four methods put the way from the gaseous precursor to the film too far uphill, by a mean 1.6 to 1.9 eV a molecule (47% to 57% of the mean size). Their spread doesn't show this error, and how it's shared among the steps is unknown."], "members": [{"member": "Al₃Sc(111)", "rev-vdW-DF2": 0.95, "r²SCAN+rVV10": 1.09, "optB88-vdW": 0.94, "RPBE": 1.34}, {"member": "CoAl(110)", "rev-vdW-DF2": 0.97, "r²SCAN+rVV10": 0.91, "optB88-vdW": 1.19, "RPBE": 1.61}, {"member": "IrAl(110)", "note": "The Al–O distance is already 2.70 Å in the minimum before this saddle, which is past what counts as a bond. On a rigid slab the saddle has no imaginary mode, so its lowest one is left out of the rates. The top moves an atom of the slab by 1.29 Å, so it doesn't simply lie on the face as that was cut. ", "rev-vdW-DF2": 1.64, "r²SCAN+rVV10": 1.77, "optB88-vdW": 1.7, "RPBE": 2.2}, {"member": "NiAl(100)", "rev-vdW-DF2": 0.99, "r²SCAN+rVV10": 1.2, "optB88-vdW": 1.09, "RPBE": 0.68}, {"member": "NiAl(110)", "rev-vdW-DF2": 1.87, "r²SCAN+rVV10": 2.04, "optB88-vdW": 1.86, "RPBE": 1.84}, {"member": "Ni₂Al₃(10-11)", "rev-vdW-DF2": 1.21, "r²SCAN+rVV10": 1.57, "optB88-vdW": 1.15, "RPBE": 1.21}, {"member": "RhAl(110)", "rev-vdW-DF2": 1.55, "r²SCAN+rVV10": 1.59, "optB88-vdW": 1.57, "RPBE": 1.52}, {"member": "RuAl(100)", "rev-vdW-DF2": 1.71, "r²SCAN+rVV10": 2.26, "optB88-vdW": 1.65, "RPBE": 1.64}, {"member": "RuAl(110)", "rev-vdW-DF2": 1.03, "r²SCAN+rVV10": 1.13, "optB88-vdW": 1.18, "RPBE": 1.48}, {"member": "η₂-CuAl(001)", "rev-vdW-DF2": 1.69, "r²SCAN+rVV10": 2.11, "optB88-vdW": 1.67, "RPBE": 1.57}, {"member": "θ-CuAl₂(001)", "note": "acac* moves an atom of the slab by 0.8 Å, so it doesn't simply lie on the face as that was cut.", "rev-vdW-DF2": 0.95, "r²SCAN+rVV10": 1.1, "optB88-vdW": 0.97, "RPBE": 1.21}, {"member": "θ-CuAl₂(101)", "rev-vdW-DF2": 1.38, "r²SCAN+rVV10": 1.41, "optB88-vdW": 1.49, "RPBE": 1.19}], "agreement": {"margin": 0.05, "all methods but RPBE": {"on_each_member's_sign": {"agree": 12, "disagree": 0}, "on_each_pair's_order": {"agree": 47, "disagree": 7, "too_close_to_tell": 12}}, "all methods": {"on_each_member's_sign": {"agree": 12, "disagree": 0}, "on_each_pair's_order": {"agree": 35, "disagree": 20, "too_close_to_tell": 11}}, "r²SCAN+rVV10 against rev-vdW-DF2": {"on_each_member's_sign": {"agree": 12, "disagree": 0}, "on_each_pair's_order": {"agree": 51, "disagree": 3, "too_close_to_tell": 12}, "mean_difference": 0.187, "mean_absolute_difference_as_percent_of_the_mean_size": 14.8, "mean_absolute_difference_in_changes_between_members_as_percent_of_their_mean_size": 48.7}, "optB88-vdW against rev-vdW-DF2": {"on_each_member's_sign": {"agree": 12, "disagree": 0}, "on_each_pair's_order": {"agree": 53, "disagree": 0, "too_close_to_tell": 13}, "mean_difference": 0.0433, "mean_absolute_difference_as_percent_of_the_mean_size": 5.3, "mean_absolute_difference_in_changes_between_members_as_percent_of_their_mean_size": 24.6}, "RPBE against rev-vdW-DF2": {"on_each_member's_sign": {"agree": 12, "disagree": 0}, "on_each_pair's_order": {"agree": 40, "disagree": 10, "too_close_to_tell": 16}, "mean_difference": 0.129, "mean_absolute_difference_as_percent_of_the_mean_size": 19.1, "mean_absolute_difference_in_changes_between_members_as_percent_of_their_mean_size": 90.4}}}]}